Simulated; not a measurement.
{"formula": "Ba2Cu3O4Br2", "space_group": "I4/mmm", "property": "Bader charges", "method": {"name": "r²SCAN+U (U = 3 eV on Cu), with Bader's analysis of the density", "program": "our DFT code", "known_error": "In our tests on over 100 crystals, our DFT code's and VASP's mean charges of an element differed by 0.01 e in the median, and by about 0.3 e at most, in perchlorates, where our DFT code's match a calculation with all the electrons."}, "notes": ["A Bader charge is not an oxidation state: in a salt it's usually smaller, and in an alloy it also counts how the atoms share the space.", "Our own script averages the atoms' charges, and gives any maximum of the density on a bond between two like atoms of a non-metal or metalloid to those atoms.", "The remaining notes are on the crystal's structure and ground state.", "In our tests on ten oxides and oxychlorides of divalent Cu, the gap in r²SCAN with a U missed measured ones by 0.4 eV on average, and was from 1.0 too narrow to 0.4 too wide.", "r²SCAN+U can choose the wrong magnetic order, or give one to a crystal that really has none."], "caution": "The crystal's structure or ground state is in some doubt; see the notes after the results.", "values": {"mean_charges_e": {"Ba": 1.57, "Cu": 1.11, "O": -1.23, "Br": -0.79}, "mean_basin_volumes_Å3": {"Ba": 24.9, "Cu": 12.9, "O": 14.1, "Br": 40.3}}, "structure": {"cell": {"a": 5.537, "c": 14.822}, "sites": [["Ba", "4e", 0, 0, 0.3701], ["Cu", "2a", 0, 0, 0], ["Cu", "4c", 0, 0.5, 0], ["O", "8h", 0.2476, 0.2476, 0], ["Br", "4d", 0, 0.5, 0.25]], "relaxed_in": "r²SCAN+U (U = 3 eV on Cu)", "starting_structure": "a measured one from the Crystallography Open Database"}, "ground_state": {"method": "r²SCAN+U", "program": "our DFT code", "energy_above_hull_meV_per_atom": 0, "magnetic_order": "ferrimagnetic", "kind_of_order_is_decided_in_this_method": false}, "notes_on_the_results": {"notes": ["The remaining notes are on the crystal's structure and ground state.", "The magnetic order is undecided, since most of the net moment is that of Cu spins, alone or in chains or layers, on which the other spins' couplings largely cancel, and no order was obtained that differs only in that these alternate."]}, "run_times": {"this_property": ["Our DFT code, r²SCAN+U single point with Bader charges (11 atoms, 200 k-points, spin-polarised): 70 s on 4 vCPUs (AMD EPYC)."]}}